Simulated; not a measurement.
{"formula": "C3H5CdNO2S", "space_group": "P2_12_12_1", "property": "electronic permittivity and Born charges", "method": {"name": "HSE06 perturbation theory, with the ions held, on the structure from r²SCAN+rVV10", "program": "dft", "known_error": "In our tests of HSE06 on 19 crystals without moments, the electronic permittivity was typically 2% from the measured one, and at worst 35% too low, but no tested crystal was molecular or hydrogen-bonded."}, "notes": ["The indices and the reflectance, at normal incidence, hold well below the gap and above the vibrations, and the polarisability is by Clausius and Mossotti's relation. A single permittivity is a mean over directions, and the single index and the reflectance follow from the mean electronic permittivity. The principal indices are listed lowest first, and the birefringence is their spread.", "Tensors have x along a and y in the plane of a and b, and a Born tensor is that of the atom at its site's listed position, with a row for each direction of the field. An element's sites are numbered in the structure's order.", "The structure's stability wasn't tested in HSE06.", "The remaining notes are on the crystal's structure and ground state.", "The gap in r²SCAN+rVV10 is typically 20 to 30% too narrow, by our tests."], "structure": {"cell": {"a": 5.583, "b": 9.466, "c": 9.488}, "sites": [["N", "4a", 0.0506, 0.007, 0.4244], ["H", "4a", 0.0048, 0.3983, 0.4532], ["H", "4a", 0.0158, 0.4659, 0.1667], ["H", "4a", 0.0678, 0.4905, 0.6116], ["H", "4a", 0.1466, 0.6979, 0.0739], ["H", "4a", 0.1955, 0.065, 0.3944], ["Cd", "4a", 0.1472, 0.8374, 0.5919], ["C", "4a", 0.0476, 0.6429, 0.8623], ["C", "4a", 0.1251, 0.6011, 0.0115], ["C", "4a", 0.1302, 0.4696, 0.5048], ["O", "4a", 0.1128, 0.0737, 0.6987], ["O", "4a", 0.1647, 0.745, 0.8099], ["S", "4a", 0.1305, 0.6351, 0.4042]], "relaxed_in": "r²SCAN+rVV10", "starting_structure": "a measured one from the Crystallography Open Database"}, "values": {"electronic_permittivity": 3.33, "refractive_index": 1.83, "principal_refractive_indices": [1.758, 1.852, 1.865], "birefringence": 0.107, "reflectance_below_the_gap": 0.085, "electronic_polarisability_Å3_per_formula_unit": 13.1, "electronic_permittivity_tensor": [[3.48, 0, 0], [0, 3.43, 0], [0, 0, 3.09]], "born_charges_e": [{"site": "N", "mean": -0.92, "tensor": [[-0.98, 0.08, 0.14], [0.1, -0.99, 0.14], [0.07, 0.06, -0.81]]}, {"site": "H1", "mean": 0.04, "tensor": [[0.08, -0.07, -0.04], [-0.02, -0.07, 0.06], [-0.03, 0.01, 0.1]]}, {"site": "H2", "mean": 0.3, "tensor": [[0.22, -0.02, -0.01], [0.02, 0.35, 0.17], [0, 0.11, 0.32]]}, {"site": "H3", "mean": 0.07, "tensor": [[0.09, 0.02, -0.01], [0.03, -0.02, 0.11], [0, 0.11, 0.16]]}, {"site": "H4", "mean": -0.02, "tensor": [[0.01, -0.06, 0.04], [0, -0.15, -0.06], [0.06, -0.05, 0.08]]}, {"site": "H5", "mean": 0.42, "tensor": [[0.5, 0.05, 0.05], [0.12, 0.43, -0.1], [-0.02, -0.1, 0.32]]}, {"site": "Cd", "mean": 2.45, "tensor": [[2.82, -0.14, -0.06], [-0.06, 2.42, -0.07], [0, 0.04, 2.11]]}, {"site": "C1", "mean": 1.64, "tensor": [[1.47, 0.95, 0.54], [1.4, 2.15, -0.4], [-0.05, -0.75, 1.3]]}, {"site": "C2", "mean": 0.19, "tensor": [[0.33, 0.21, -0.34], [0.19, 0.12, -0.17], [-0.34, -0.01, 0.12]]}, {"site": "C3", "mean": 0.1, "tensor": [[-0.04, -0.19, 0.15], [-0.15, 0.47, -0.4], [-0.07, -0.22, -0.14]]}, {"site": "O1", "mean": -1.43, "tensor": [[-1.56, 0.51, -0.51], [0.78, -1.6, 0.24], [-0.06, -0.21, -1.15]]}, {"site": "O2", "mean": -1.66, "tensor": [[-1.25, -0.68, 0.25], [-0.78, -2.09, 0.8], [0.3, 0.67, -1.65]]}, {"site": "S", "mean": -1.16, "tensor": [[-1.71, 0.1, -0.03], [0.07, -1.02, -0.27], [0, -0.25, -0.75]]}]}, "ground_state": {"method": "r²SCAN+rVV10", "program": "dft", "energy_above_hull_meV_per_atom": 152, "magnetic_order": "none"}, "run_times": {"this_property": ["HSE06 single point (52 atoms, 8 k-points): 40 s on 16 vCPUs (Intel Xeon).", "HSE06 DFPT permittivity and Born charges with their ground state (52 atoms, 8 k-points, further k-points of its own for the field's response): 88 s on 32 vCPUs (Intel Xeon).", "Together these used 58 vCPU-minutes."]}}